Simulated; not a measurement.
{"formula": "CdZn2PBr3", "space_group": "Pm", "property": "spin–orbit splittings at the band edges", "method": {"name": "r²SCAN with spin–orbit coupling", "program": "dft", "known_error": "In our tests on 11 semiconductors with no atom heavier than tellurium, r²SCAN's split-off energies were typically 5% under the measured ones (in Carrier and Wei, arXiv:cond-mat/0403409), while its gaps are usually too narrow, and its spin splittings have had only one test against measurement (Sakano et al., arXiv:1205.3005)."}, "notes": ["The bands, and so the gap, were made self-consistent with spin–orbit coupling, with no atom moved.", "The remaining notes are on the crystal's structure and ground state.", "The gap in r²SCAN+rVV10 is typically 20 to 30% too narrow, by our tests."], "structure": {"cell": {"a": 6.806, "b": 4.045, "c": 6.862, "beta": 90.08}, "sites": [["Cd", "1a", 0, 0, 0], ["Zn", "1a", 0.4774, 0, 0.7283], ["Zn", "1b", 0.4468, 0.5, 0.1641], ["P", "1a", 0.3593, 0, 0.0375], ["Br", "1a", 0.8251, 0, 0.6577], ["Br", "1b", 0.3486, 0.5, 0.5333], ["Br", "1b", 0.8245, 0.5, 0.2015]], "relaxed_in": "r²SCAN+rVV10", "starting_structure": "a calculated one, made by putting other elements into a structure from the Materials Project or the Crystallography Open Database and relaxing it with the learned potential PET-OMat"}, "values": {"r²SCAN_gap_without_the_coupling_eV": 2.09, "r²SCAN_gap_with_the_coupling_eV": 2.08, "valence_top_at": "Γ", "conduction_bottom_at": "Γ", "valence_spin_splitting_meV": 0, "valence_spin_splitting_coefficient_α_eV_Å": "under 0.05", "conduction_spin_splitting_meV": 0, "conduction_spin_splitting_coefficient_α_eV_Å": 0.06}, "ground_state": {"method": "r²SCAN+rVV10", "program": "dft", "energy_above_hull_meV_per_atom": 24, "magnetic_order": "none"}, "notes_on_the_results": {"notes": ["Without the coupling, neither edge is a threefold level that lies clear of the other bands, so no split-off energy is given.", "Spins at the valence edge: the band's two branches lie within 1 meV of each other. Near Γ they have no splitting that is linear in k, or one with a coefficient under 0.05 eV Å. The fit gives about 0.047, which is too small to be resolved here.", "Spins at the conduction edge: the band's two branches lie within 1 meV of each other. Near Γ they part by 2αk, with a linear coefficient α of 0.06 eV Å roughly along [1 0 2], under 0.05 along [0 1 0], and next to nothing at right angles to both. The spins circle round the point at right angles to k, in Rashba's pattern. Their component along any one axis makes up at most 62% of their squared length, with each direction of k weighted by its splitting squared. Rashba's pattern makes up 95% of the spins' squared length, with the same weights."]}, "run_times": {"this_property": ["r²SCAN single point, 2 runs (7 atoms): 5 s (48 k-points) and 12 s (192 k-points) on 4 vCPUs (AMD EPYC).", "r²SCAN single point with band energies, 2 runs (7 atoms, 48 k-points): 11 s (bands at 17 k-points) and 16 s (bands at 104 k-points) on 4 vCPUs (Intel Xeon).", "r²SCAN+SOC single point with band energies (7 atoms, 48 k-points, with a search for the band edges over many further k-points): 39 s on 16 vCPUs (Intel Xeon).", "Together these used 13 vCPU-minutes."]}}